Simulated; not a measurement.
{"formula": "Rh2CrAl", "space_group": "Fm-3m", "property": "orbital make-up of the electronic states", "method": {"name": "r²SCAN, with Löwdin's projections of the states", "program": "our DFT code", "known_error": "In our tests on 61 crystals, our DFT code and VASP agreed within 0.05 eV on a centre and 1 point on a share nine times in ten, but another choice of orbitals often changes a share by 10 to 60% of itself, and typically moves a centre by 0.1 eV, or by 0.3 for an early metal's d and 0.7 for a metal's p."}, "notes": ["Our DFT code projects the states on free atoms' orbitals, made orthogonal by Löwdin's method, and our own script averages over energy, so counts and shares are approximate.", "A shell's centre is the mean energy of the middle 80% of its filled states, over all its element's atoms, and its marks are the means around their 10% and 90% points. Its count includes its share of the bonds, so a formally empty shell has one too.", "Energies are from the Fermi level, and states are counted down to −12 eV, or −17 for Cr 3d and Al 3p. A shell may have gaps between its marks, so its centre is a mean and needn't be a level. Weight in a distant band can pull a mark far out, and the centre too.", "Densities of states are of both spins, and are converged to about 5%, except beside narrow peaks and in dips. Those at the Fermi level are averaged over about 0.1 eV, so beside a steep edge they take in its tail.", "The rest of the states lies in shells that aren't named, such as most elements' outer s, or in no orbital, as between the atoms. Most metals' empty p shells aren't projected on, so their neighbours' counts and shares take in part of that weight.", "The remaining notes are on the crystal's structure and ground state.", "r²SCAN puts the magnetic metals Cr, Fe and Co too low in energy beside many of their compounds, so one that has been made can seem unstable, most of all where that element is among its competing phases.", "r²SCAN can give a metal moments that are too large, or that the real one lacks, and can choose the wrong order."], "caution": "The crystal's structure or ground state is in some doubt; see the notes after the results.", "values": {"filled_shells": {"Rh 4d": {"electrons_per_atom": 8.4, "centre_eV": -3.15, "lower_mark_eV": -5.1, "upper_mark_eV": -1.3}, "Cr 3d": {"electrons_per_atom": 4.8, "centre_eV": -2.19, "lower_mark_eV": -4.9, "upper_mark_eV": -0.5}, "Al 3p": {"electrons_per_atom": 2.2, "centre_eV": -3.94, "lower_mark_eV": -6.0, "upper_mark_eV": -1.2}}, "states_at_the_fermi_level_per_eV_per_atom": 1.03, "mean_states_per_eV_per_atom_in_ranges_from_the_fermi_level": {"−1.5 to 0 eV": 0.76, "−0.3 to 0 eV": 0.83, "0 to 0.3 eV": 0.78, "0 to 1.5 eV": 0.59}, "shares_at_the_fermi_level_percent": {"Rh 4d": 54, "Cr 3d": 41, "Al 3p": 3, "the rest": 2}, "states_at_the_fermi_level_per_eV_per_atom_of_its_element": {"Rh 4d": 1.11, "Cr 3d": 1.69, "Al 3p": 0.13}}, "structure": {"cell": {"a": 6.008}, "sites": [["Rh", "8c", 0.25, 0.25, 0.25], ["Cr", "4a", 0, 0, 0], ["Al", "4b", 0.5, 0.5, 0.5]], "relaxed_in": "r²SCAN", "starting_structure": "a calculated one from the Alexandria database"}, "ground_state": {"method": "r²SCAN", "program": "our DFT code", "energy_above_hull_meV_per_atom": 17, "magnetic_order": "antiferromagnetic"}, "notes_on_the_results": {"notes": ["Within 1.5 eV of the Fermi level the density of states, per eV and atom and averaged over about 0.1 eV, is highest (1.43) at −0.75 eV. It stays above half of that from −1.13 to −0.63 eV. Within 1.5 eV of the Fermi level it is lowest (0.008) at −0.40 eV.", "The remaining notes are on the crystal's structure and ground state.", "In its magnetic order, a distortion strains the crystal by up to 0.2%, which is averaged out in the structure that is given."]}, "run_times": {"this_property": ["Our DFT code, r²SCAN single point with density of states (8 atoms, 10×10×10 k-mesh, 18×18×18 k-mesh for the density of states, spin-polarised): 29 s on 16 vCPUs (AMD EPYC)."]}}